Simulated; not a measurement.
{"formula": "Li3Ni(CO3)(PO4)", "space_group": "P2_1/m", "property": "orbital make-up of the electronic states", "method": {"name": "r²SCAN+U (U = 2.4 eV on Ni), with Löwdin's projections of the states", "program": "our DFT code", "known_error": "In our tests on eleven compounds of Cr to Ni, VASP's U, which acts on other orbitals than our DFT code's, gave the d states 1 to 9 points more of the valence edge, in one made the lowest empty state another band's, and moved the d states' centre up by up to 0.4 eV and the anion's p down by up to 0.6 in the five where those were compared, while another choice of orbitals often changes a share by 10 to 60% of itself."}, "notes": ["Our DFT code projects the states on free atoms' orbitals, made orthogonal by Löwdin's method, and our own script averages over energy, so counts and shares are approximate.", "A shell's centre is the mean energy of the middle 80% of its filled states, over all its element's atoms, and its marks are the means around their 10% and 90% points. Its count includes its share of the bonds, so a formally empty shell has one too.", "What a shell has below the lowest energy that is counted, as in the 2s bands of N, O and F, is left out, so its count can be short.", "Energies are from the valence-band top, and states are counted down to −12 eV. A shell may have gaps between its marks, so its centre is a mean and needn't be a level. Weight in a distant band can pull a mark far out, and the centre too.", "The U lowers the filled states of the shell that it acts on and raises the empty ones, so these figures depend on its size.", "The shares of the highest filled and the lowest empty state are means over any states that are degenerate with them. Those within 0.3 eV can differ, since a flatter band nearby can outweigh that state.", "The rest of the states lies in shells that aren't named, such as most elements' outer s, or in no orbital, as between the atoms. Most metals' empty p shells aren't projected on, so their neighbours' counts and shares take in part of that weight.", "The remaining notes are on the crystal's structure and ground state.", "In our tests on oxides of divalent Mn or Ni, the gap in r²SCAN with a U was mostly too narrow, by up to 1.8 eV.", "r²SCAN+U can choose the wrong magnetic order, or give one to a crystal that really has none."], "values": {"filled_shells": {"Ni 3d": {"electrons_per_atom": 8.2, "centre_eV": -2.21, "lower_mark_eV": -5.0, "upper_mark_eV": -0.6}, "C 2p": {"electrons_per_atom": 1.4, "centre_eV": -6.1, "lower_mark_eV": -6.7, "upper_mark_eV": -5.0}, "P 3p": {"electrons_per_atom": 1.1, "centre_eV": -5.47, "lower_mark_eV": -6.6, "upper_mark_eV": -3.0}, "O 2p": {"electrons_per_atom": 5.0, "centre_eV": -3.25, "lower_mark_eV": -6.9, "upper_mark_eV": -0.8}}, "shares_within_0.3_eV_of_the_valence_band_top_percent": {"O 2p": 78, "Ni 3d": 19, "the rest": 2}, "shares_within_0.3_eV_of_the_conduction_band_bottom_percent": {"Ni 3d": 86, "O 2p": 10, "P 3p": 1, "the rest": 3}, "shares_of_the_highest_filled_state_percent": {"O 2p": 77, "Ni 3d": 21, "the rest": 3}, "shares_of_the_lowest_empty_state_percent": {"Ni 3d": 87, "O 2p": 10, "P 3p": 1, "the rest": 3}}, "structure": {"cell": {"a": 4.9, "b": 6.34, "c": 8.311, "beta": 95.58}, "sites": [["Li", "2e", 0.2081, 0.25, 0.1039], ["Li", "4f", 0.2635, 0.5142, 0.7262], ["Ni", "2e", 0.7914, 0.25, 0.6682], ["C", "2e", 0.6816, 0.25, 0.9588], ["P", "2e", 0.2715, 0.25, 0.4126], ["O", "2e", 0.1639, 0.25, 0.5787], ["O", "2e", 0.4966, 0.25, 0.8365], ["O", "2e", 0.5891, 0.25, 0.4367], ["O", "2e", 0.6128, 0.25, 0.1037], ["O", "2e", 0.9329, 0.25, 0.928], ["O", "4f", 0.1666, 0.062, 0.3059]], "relaxed_in": "r²SCAN+U (U = 2.4 eV on Ni)", "starting_structure": "a calculated one from the Materials Project"}, "ground_state": {"method": "r²SCAN+U", "program": "our DFT code", "energy_above_hull_meV_per_atom": 51, "magnetic_order": "antiferromagnetic"}, "run_times": {"this_property": ["Our DFT code, r²SCAN+U single point with density of states (52 atoms, 45 k-points, 432-point k-mesh for the density of states, spin-polarised): 4.7 min on 16 vCPUs (Intel Xeon)."]}}